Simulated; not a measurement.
{"defect": "a vacancy of O", "passivant": "F", "place": "1.0 Å into the amorphous Al₂O₃ from interface 1, the upper As-terminated (001) face of In₀.₅Ga₀.₅As under Al₂O₃", "stack": "Al₂O₃ on As-terminated In₀.₅Ga₀.₅As(001)", "series": ["the passivants of one O vacancy (at O246, a vacancy of O) in a stack of Al₂O₃ on As-terminated In₀.₅Ga₀.₅As(001), by the passivant", "F at the O vacancy of amorphous Al₂O₃ in a stack of Al₂O₃ on As-terminated In₀.₅Ga₀.₅As(001), by its depth at interface 1, the upper As-terminated (001) face of In₀.₅Ga₀.₅As under Al₂O₃"], "model": "The clean cell has 247 atoms and is 11.8 × 11.7 Å in the plane. It repeats 20 Å of In₀.₅Ga₀.₅As and 12 Å of amorphous Al₂O₃, with no vacuum. The cell is a periodic stack of 20 Å of In₀.₅Ga₀.₅As(001), at its own r²SCAN lattice in the plane, and 12 Å of amorphous Al₂O₃, of about 3.2 g/cm³. The alloy is ordered, with In and Ga in alternate planes that are normal to the interface. The channel's two faces have 13 As–Al and 4 As–H bonds, and 4 As–As between their own atoms. The film has just enough oxygen to close every shell. The learned potentials NEP89 and PET-MAD melted the film and cooled it over about 110 ps, with restraints that kept the faces' chosen bonds, the layers and a small dipole, and kept it from crystallising. It was chosen from several such quenches for a clean gap and a weak field in the channel, in r²SCAN. r²SCAN made and undid 12 defects in it, to let it settle, and relaxed its atoms and its period. A real interface has many local structures, and this is only one model. Its faces' As was allowed to bond to the film's metal but not to O, which sets a large dipole. Seven As atoms there are threefold. In HSE06 the film's bands, and probably its defects' levels with them, lie 1.7 eV lower against the channel than on a cation-terminated (001) face, and the barrier for electrons is 1.1 eV in place of 2.8. Measured barriers are nearer the latter.", "method": "Plane-wave PAW DFT in our DFT code, with waves that fade out about a cutoff of 510 eV and end at 561, the one k-point (¼, ¼, ¼) and 0.01 eV of Gaussian smearing. The meta-GGA r²SCAN and the screened hybrid HSE06 each relaxed all the atoms, at a fixed lattice. The learned potential PET-MAD, which knows no charge, relaxed 112 starts of the bare defect and 48 with the passivant, and proposed their forms. Rough neutral single points, and then the relaxed states' orbitals, suggested which charges could be stable with the Fermi level between about -1.6 and 1.4 eV on HSE06's scale below. No charge past ±4 was tried, nor past ±2 in a cell that differs from the clean one only by an O atom or an added H. r²SCAN relaxed the likeliest forms, and any that were built by rule, with the charge +2, +1 or 0 when bare and +1 or 0 with the passivant. In each charge that the bare defect or the passivated one held, it also relaxed any new form among the lowest two that another learned potential found from those forms and 32 or more distortions. For the bare and the passivated defect that search had two rounds, whose starts and forms are counted together, repeats included. The second had more and other distortions, and handed up to twice as many forms to r²SCAN. HSE06 relaxed the lowest of them, and further starts. Each charge's lowest state was then solved again with a free spin and a search for lower electronic states. A charge counts only if it stays at the defect, and its periodic images are removed by this study's own solution of Komsa and Pasquarello's model for layered dielectrics. The single points are only of the charges that HSE06 holds. So small a cell can't show a shallow level. A layer's band edges are calculated apart, in the same functional on a k-mesh, and lined up by the potential at its inner atoms. They are the bulk material's, and lack a thin layer's confinement, though a monolayer's are those of the lone sheet. A crystal's have r²SCAN's shift from spin–orbit coupling, which nothing else has, and a glass's lie in the tails of its bands. No energy has vibrations or temperature.", "known_errors": "Against 10 measured activation energies of H₂'s reaction with dangling bonds and of the H's loss, with zero-point terms, HSE06 was 0.35 eV off on average (16% of their size). That missed our marks, but beat predicting no change between like cases. The others' mean misses were: HISS 0.36 eV (17%), r²SCAN 0.39 eV (18%). At the Si and Ge of a channel, its barriers counted from H₂ in the gas were on average 0.33 eV too low (21%), and its energies to free an H atom 0.48 eV too high (18%). Some of the measured barriers count from H₂ dissolved in the oxide, which could move that first error by 0.1 eV (6%) either way. Those are all in Si, SiGe, SiC or SiO₂, and no other material's, passivant's or step's energy was checked. r²SCAN's anharmonic X–H stretches were on average 2.6% from 12 measured ones, some of them on free surfaces. That failed our check, as it did no better between like cases than predicting no change. Against 10 measured levels of dangling bonds at Si and SiC under SiO₂, HSE06 was 0.58 eV off on average (28% of the gap). That failed our check, as it did no better between like cases than predicting no change. On Si its +1/0 levels were on average 0.31 eV too low (28%), and its 0/−1 levels 0.13 eV too high (12%). On SiC those of a C adatom over a second-layer C, which may not be the measured centre, were 2.01 eV too high (62%). Against 46 measured levels of main-group defects in bulk crystals, placed in the middle of such stacks' channels, HSE06 gave a value for 43, and was 0.13 eV off on average (7% of the gap). That missed our marks, but beat predicting no change between like cases. Against 24 measured levels of transition metals placed likewise, HSE06 was 0.18 eV off on average (13% of the gap). That passed our check. Against 9 measured levels in insulators, which are less surely assigned, HSE06 gave a value for 7, and was 0.54 eV off on average (8% of the insulator's calculated gap), mostly too low. That missed our marks, but beat predicting no change between like cases. Against 36 measured valence offsets at insulators, HSE06 was 0.73 eV off on average (36% of their size), mostly too low. That missed our marks, but beat predicting no change between like cases. HSE06's isotropic hyperfine couplings were a median of 22% from 9 measured ones. That missed our marks, but beat predicting no change between like cases. This stack's HSE06 barrier for holes from In₀.₅Ga₀.₅As into amorphous Al₂O₃, as a mean over its interfaces, is 1.17 eV (44%) over one laboratory's measurement. This stack's HSE06 barrier for electrons from the valence edge of In₀.₅Ga₀.₅As into amorphous Al₂O₃, as a mean over its interfaces, is 1.76 eV (52%) under the median of 2 laboratories' measurements. A 4×4 k-mesh moved r²SCAN's formation energies of seven defects by up to 0.03 eV (about 1%) in a stack on Si that is 12 Å wide, and a Si vacancy's by 0.18 eV (about 5%) in one of 11 Å. The search for forms had one round unless the method says two, and it can miss a lower one, above all in a glass. After one round, a harder search put some charge over 0.1 eV lower in r²SCAN in 18 of 70 random defects, by 0.55 eV on average (19% of those formation energies) and up to 1.3. After two, a third round did so in 8 of 50 others, by 0.47 eV on average (23% of those formation energies) and up to 1.0. A state with fewer than two unpaired electrons had our DFT code's light search for lower electronic states, and its standard one lowered none of 180 such states. In 139 defects, VASP's r²SCAN levels on the same structures differed by 0.02 eV on average (0.8% of the first layer's HSE06 gap). In 73 cases drawn at random, a wider search from another seed found a passivated form over 0.1 eV lower in r²SCAN for 21, by up to 3.44 eV (74% of its binding energy). In 69 cases, VASP's r²SCAN binding energy on the same structures differed by 0.03 eV on average (0.5%).", "notes": ["The lone interstitial: In HSE06's charge −1 it brings the new bonds Al129–F248 and Al184–F248.", "Bare: In HSE06 these atoms have left their sites in the clean stack, by up to 2.2 Å: in charge 0, As103. The energies and levels of such a charge include that rearrangement.", "Bare: No vacancy was annealed. An ionic glass can close up around an ionised one, so charge +2 may reach lower forms, which would raise its levels. In two bulk cells of amorphous IGZO, anneals gained 0.5 to 0.9 eV, though much of that may have been the glass's own ageing.", "Bare: Other charges were tried only in r²SCAN, which gave none that HSE06 took up. This cell can't show a shallow level.", "Bare: The defect may have further levels in its own layer's wider gap, since a charge whose orbital lies in the bands of In₀.₅Ga₀.₅As can't be kept on it here.", "With the passivant: Other charges were tried only in r²SCAN, which gave none that HSE06 took up. This cell can't show a shallow level.", "With the passivant: The defect may have further levels in its own layer's wider gap, since a charge whose orbital lies in the bands of In₀.₅Ga₀.₅As can't be kept on it here."], "conventions": "Edges, levels and orbitals count from each functional's own valence edge of In₀.₅Ga₀.₅As, where that layer comes nearest to the bare defect, though a lone interstitial inside that layer counts from the edge at its own place. A built-in field makes that edge vary with depth, which moves any energy that changes the charge. A binding energy is what it takes to remove the passivant, and a reaction energy is negative where passivation gives energy off. An energy at an edge or at mid-gap has the Fermi level there in In₀.₅Ga₀.₅As, and each defect in its lowest held charge. Atoms keep their numbers in the clean stack, added ones follow those, and z runs across the layers. Each near atom is at its periodic image nearest the defect, so a bond may cross the cell's edge. An IAO charge is an atom's charge in our DFT code's intrinsic atomic orbitals.", "band_edges_eV": {"HSE06": {"In₀.₅Ga₀.₅As": {"valence": 0.0, "conduction": 0.52}, "amorphous Al₂O₃": {"valence": -4.03, "conduction": 1.41}}, "HISS": {"In₀.₅Ga₀.₅As": {"valence": 0.0, "conduction": 0.84}, "amorphous Al₂O₃": {"valence": -4.64, "conduction": 1.87}}, "TASK": {"In₀.₅Ga₀.₅As": {"valence": 0.0, "conduction": 0.83}, "amorphous Al₂O₃": {"valence": -3.74, "conduction": 2.38}}, "r²SCAN": {"In₀.₅Ga₀.₅As": {"valence": 0.0, "conduction": 0.19}, "amorphous Al₂O₃": {"valence": -3.37, "conduction": 1.0}}, "G₀W₀ from HSE06, in the bulk crystal, on HSE06's scale, with no like correction to the defect's levels": {"known_error": "G₀W₀'s edges aren't shown to be better than the hybrids'. It has no vertex terms or vibrations, its gap of Si is 1.41 eV, or 26% over the 1.12 measured at room temperature, and a start from r²SCAN made seven crystals' gaps 6 to 15% narrower.", "In₀.₅Ga₀.₅As": {"valence": -0.53, "conduction": 0.14}}}, "binding_energy_eV": {"against a free F atom": {"at the valence edge": {"HSE06": 5.0, "HISS": 5.25, "r²SCAN": 5.13}, "at mid-gap": {"HSE06": 4.74, "HISS": 4.83, "r²SCAN": 5.03}, "at the conduction edge": {"HSE06": 4.48, "HISS": 4.41, "r²SCAN": 4.94}}, "against interstitial F, as found at one place 4.9 Å into the amorphous Al₂O₃": {"at the valence edge, where HSE06 gives that the charge −1": {"HSE06": 0.94, "r²SCAN": 0.51}, "at mid-gap, where HSE06 gives that the charge −1": {"HSE06": 0.42, "r²SCAN": 0.32}, "at the conduction edge, where HSE06 gives that the charge −1": {"HSE06": -0.1, "r²SCAN": 0.13}}}, "reaction_energy_at_mid-gap_eV": {"exchanging atoms with F₂ molecules": {"HSE06": -3.96, "HISS": -4.18, "r²SCAN": -4.18}, "from HF, giving off 1/2 H₂": {"HSE06": -1.06, "HISS": -1.14, "r²SCAN": -1.36}}, "effect on the gap of In₀.₅Ga₀.₅As": {"bare, it is neutral across the gap; with the passivant, it has the charge +1 across the gap, as a fixed charge or an ionised donor": ["HSE06", "HISS", "r²SCAN"]}, "lowest_held_charges_as_the_Fermi_level_rises_through_that_gap": {"bare": {"HSE06": ["0"], "HISS": ["0"], "TASK": ["0"], "r²SCAN": ["0"]}, "passivated": {"HSE06": ["+1"], "HISS": ["+1"], "r²SCAN": ["+1"]}}, "charge_transition_levels_eV": {"bare": "No deep level was found.", "passivated": "No deep level was found."}, "agreement_of_the_functionals": {"spread_of_the_binding_energy_at_mid-gap": "0.29 eV, or 6% of HSE06's binding energy", "all_give_the_reaction_with_the_elements_one_sign": true, "all_give_one_effect_on_the_gap": true}, "bare_at_mid-gap_in_HSE06": [{"charge": "0", "net_spin_moment_mu_B": 0, "atoms": [{"atom": "Al180", "bonds_angstrom": {"O151": 1.786, "O128": 1.789, "O154": 1.843, "As103": 2.432}, "bond_angles_degrees": [93.4, 107.8, 108.1, 111.7, 114.8, 118.3], "iao_charge": 1.15, "iao_charge_in_the_clean_stack": 1.36}, {"atom": "Al114", "bonds_angstrom": {"O191": 1.704, "O132": 1.846, "As103": 2.434, "As102": 2.517}, "bond_angles_degrees": [103.4, 104.7, 106.4, 107.5, 110.7, 123.2], "iao_charge": 0.93, "iao_charge_in_the_clean_stack": 1.11}, {"atom": "Al171", "bonds_angstrom": {"O145": 1.783, "O151": 1.87, "As103": 2.394, "As100": 2.421}, "bond_angles_degrees": [92.5, 95.8, 100.4, 110.5, 125.2, 128.8], "iao_charge": 0.8, "iao_charge_in_the_clean_stack": 1.11}, {"atom": "Ga96", "bonds_angstrom": {"As88": 2.402, "As104": 2.41, "As87": 2.452}, "bond_angles_degrees": [112.2, 118.9, 127.6], "iao_charge": 0.18, "iao_charge_in_the_clean_stack": 0.07}, {"atom": "As103", "bonds_angstrom": {"Al171": 2.394, "Al180": 2.432, "Al114": 2.434, "In95": 2.625}, "bond_angles_degrees": [71.5, 101.7, 109.3, 109.4, 113.0, 133.4], "iao_charge": -0.45, "iao_charge_in_the_clean_stack": -0.18}, {"atom": "As100", "bonds_angstrom": {"Al171": 2.421, "Ga92": 2.447, "In93": 2.621}, "bond_angles_degrees": [97.1, 106.0, 121.1], "iao_charge": -0.34, "iao_charge_in_the_clean_stack": -0.14}, {"atom": "O191", "bonds_angstrom": {"Al210": 1.692, "Al114": 1.704}, "bond_angles_degrees": [137.4], "iao_charge": -0.95, "iao_charge_in_the_clean_stack": -0.89}], "distances_across_the_defect_angstrom": {"Al180–Al171": 2.82, "Al180–Al114": 3.77, "Al114–Al171": 4.03}, "new_bonds_angstrom": {"As100–Al171": 2.42, "As103–Al114": 2.43, "As103–Al180": 2.43, "Al119–O228": 2.27, "O137–Al138": 2.16}, "broken_bonds_angstrom": {"Ga96–As103": 4.53, "As100–As103": 4.34, "Al171–O191": 3.95}, "largest_move_of_a_host_atom_angstrom": {"within 5 Å": 2.17, "beyond": 0.57}, "included_correction_for_periodic_images_eV": -0.02}], "passivated_in_HSE06": [{"charge": "+1", "net_spin_moment_mu_B": 0, "atoms": [{"atom": "F248", "bonds_angstrom": {"Al180": 1.804, "Al114": 1.88}, "bond_angles_degrees": [134.8], "iao_charge": -0.49}], "new_bonds_angstrom": {"Al114–F248": 1.88, "Al180–F248": 1.8}, "largest_move_of_a_host_atom_angstrom": {"within 5 Å": 0.23, "beyond": 0.14}, "included_correction_for_periodic_images_eV": 0.07, "near_atoms_angstrom": {"F248": [0.0, 0.0, 0.0], "Al180": [-1.41, 0.22, 1.1], "Al114": [1.86, 0.2, 0.17], "Al171": [0.07, 2.57, 0.09], "O132": [1.88, -0.51, 1.8], "O151": [-1.29, 1.99, 1.22], "O154": [-0.6, -0.34, 2.58], "O191": [1.76, 1.95, 0.64], "O148": [-0.72, -2.64, 0.91], "O128": [-3.03, -0.32, 0.73], "As103": [-0.3, 2.32, -2.25], "Al157": [1.09, 0.43, 3.14], "Al213": [-0.66, -2.16, 2.68], "In95": [-1.39, 0.07, -3.24], "As102": [3.12, -1.01, -1.55], "As98": [-2.31, -2.1, -2.0], "Al236": [0.64, -3.69, 0.41]}}], "higher_forms_with_the_passivant": {"charge +1": {"r²SCAN": [{"eV_higher": 0.33, "net_spin_moment_mu_B": 0, "new_bonds_angstrom": {"As100–Al171": 2.49, "Al114–F248": 1.91, "Al180–F248": 1.8}, "broken_bonds_angstrom": {"Al171–O191": 3.42}}, {"eV_higher": 0.62, "net_spin_moment_mu_B": 0, "new_bonds_angstrom": {"As103–Al180": 2.47, "Al114–F248": 1.84, "Al138–O154": 2.04, "Al180–F248": 1.86, "O219–Al236": 2.22}, "broken_bonds_angstrom": {"Ga96–As103": 3.81, "O154–Al180": 3.64, "Al184–O214": 2.6}}, {"eV_higher": 1.25, "net_spin_moment_mu_B": 0, "new_bonds_angstrom": {"Al119–O228": 1.99, "Al157–F248": 1.88, "Al171–F248": 1.8}, "broken_bonds_angstrom": {"Al171–O191": 3.45}}]}}, "charges_tried_and_not_held_with_the_passivant": {"r²SCAN": {"0": "an electron lay in the stack's own empty states, wholly or in part"}}, "run_times": ["r²SCAN relaxation in our DFT code, 37 runs (246 to 248 atoms): 140 to 942 s each on 16 vCPUs (AMD EPYC).", "search of the defect's forms with the learned potential PET-MAD, 6 runs (246 to 248 atoms): 132 to 944 s each on 16 vCPUs (AMD EPYC, Intel Xeon).", "r²SCAN single point with a search for lower states in our DFT code, 4 runs (246 to 248 atoms): 108 to 140 s each on 32 vCPUs (AMD EPYC).", "r²SCAN rough single points on the proposed forms in our DFT code, 16 runs (246 to 248 atoms): 31 to 253 s each on 16 vCPUs (AMD EPYC).", "relaxations with a learned potential, and not DFT, 6 runs (246 to 248 atoms): 7 to 19 s each on one shared H100.", "HSE06 relaxation in our DFT code, 5 runs (246 to 248 atoms): 222 to 466 s each on 32 vCPUs (AMD EPYC, Intel Xeon).", "HSE06 single point with a search for lower states in our DFT code (247 atoms): 54 s on one H200.", "HSE06 single point with a search for lower states in our DFT code, 3 runs (246 to 248 atoms): 1,334 to 1,785 s each on 60 vCPUs (Intel Xeon).", "HISS single point with a search for lower states in our DFT code, 3 runs (246 to 247 atoms): 81 to 94 s each on one H200.", "TASK single point with a search for lower states in our DFT code, 2 runs (246 to 247 atoms): 102 to 144 s each on 32 vCPUs (AMD EPYC)."]}